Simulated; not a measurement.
{"formula": "BiScNbO6", "space_group": "P4_2nm", "property": "electric field gradients and quadrupole couplings", "method": {"name": "r²SCAN", "program": "dft", "known_error": "In our tests on 74 crystals, 83 quadrupole couplings of various elements lay typically 10% from the measured ones, and within 25% four times in five, though small ones can be far off."}, "notes": ["The gradients are for atoms at rest. Vzz is the tensor's principal value of largest size. A coupling is the size of eQVzz/h, for the isotope's tabulated quadrupole moment Q (Stone, IAEA, INDC(NDS)-0833, 2021, and for Bi arXiv:2503.19488). A site's number counts its element's sites in the structure's order. The gradients are calculated with harder PAW data than usual, which can change the gradients at elements other than Bi by about a tenth.", "Spin–orbit coupling is left out, which can move the gradients at and beside Bi. In our tests it moved some heavy elements' by next to nothing, and Bi's in Bi₂Se₃ by over half."], "caution": "Some of these results are doubtful; see the notes after them.", "values": {"sites": {"Bi": {"Vzz_1e21_V_per_m2": 10.5, "asymmetry": 0.81, "Vzz_axis": "at right angles to c", "isotope": "209Bi", "quadrupole_coupling_size_MHz": 108, "highest_NQR_line_MHz": 16.9}, "Sc": {"Vzz_1e21_V_per_m2": 2.55, "asymmetry": 0.36, "isotope": "45Sc", "quadrupole_coupling_size_MHz": 13.5, "highest_NQR_line_MHz": 2.86}, "Nb": {"Vzz_1e21_V_per_m2": -6.0, "asymmetry": 0.85, "isotope": "93Nb", "quadrupole_coupling_size_MHz": 46.4, "highest_NQR_line_MHz": 7.26}, "O1": {"Vzz_1e21_V_per_m2": 8.63, "asymmetry": 0.21, "isotope": "17O", "quadrupole_coupling_size_MHz": 5.34, "highest_NQR_line_MHz": 1.59}, "O2": {"Vzz_1e21_V_per_m2": 5.83, "asymmetry": 0.42, "isotope": "17O", "quadrupole_coupling_size_MHz": 3.61, "highest_NQR_line_MHz": 1.05}, "O3": {"Vzz_1e21_V_per_m2": 6.79, "asymmetry": 0.56, "isotope": "17O", "quadrupole_coupling_size_MHz": 4.2, "highest_NQR_line_MHz": 1.19}}}, "structure": {"cell": {"a": 4.864, "c": 9.818}, "sites": [["Bi", "2a", 0, 0, 0], ["Sc", "2a", 0, 0, 0.3297], ["Nb", "2a", 0, 0, 0.6667], ["O", "4c", 0.1814, 0.1814, 0.5021], ["O", "4c", 0.1958, 0.1958, 0.8109], ["O", "4c", 0.2086, 0.2086, 0.1696]], "relaxed_in": "r²SCAN", "starting_structure": "a calculated one from the Alexandria database"}, "ground_state": {"method": "r²SCAN", "program": "dft", "energy_above_hull_meV_per_atom": 92, "magnetic_order": "none"}, "notes_on_the_results": {"notes": ["By Löwdin's projections, Bi's p orbital along the axis of Vzz holds 0.51 electrons, and the two across it 0.53 each on average. These counts move charge from anions to cations, so they compare only between sites with like neighbours, and to about 0.03 electron. In our tests an imbalance of under 0.2 electron followed the gradient poorly.", "At Sc, Nb, O1, O2 and O3, a coarser mesh of k-points may change the gradient by up to a quarter, or by 0.04 × 10²¹ V/m² where it is small.", "Where the asymmetry is near 1, Vzz's sign and axis say little.", "The remaining notes are on the crystal's structure and ground state.", "By the formula's charges, its Bi has a partly filled s shell, so in the real crystal those ions may split into two valences and open a gap. In our tests BaBiO₃, SrBiO₃ and BiO₂ were metals with one Bi site, but had gaps in lower forms with two."]}, "run_times": {"this_property": ["r²SCAN single point with electric field gradients (18 atoms, 784 k-points, 800 eV cutoff): 43 s on 16 vCPUs (AMD EPYC).", "r²SCAN single point with electric field gradients (18 atoms, 384 k-points, 800 eV cutoff): 83 s on 4 vCPUs (AMD EPYC).", "r²SCAN single point (18 atoms, 384 k-points): 46 s on 4 vCPUs (AMD EPYC).", "Together these used 20 vCPU-minutes."]}}